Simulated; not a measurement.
{"material": "LiPb", "structure_type": "space group Pm-3m", "space_group": "Pm-3m (221)", "method": "Plane-wave PAW DFT, on a perfect, fully ordered crystal. r²SCAN, PBEsol and RPBE each relaxed it at 0 K within its space group, and searched its primitive cell for a lower electronic or magnetic state. Each keeps its own lattice. The main method is r²SCAN, whose lattice and moments any further method takes, with no such search. Spin–orbit coupling is left out unless it's named. Each film or square line is a flawless single crystal at 295 K, with the bulk's bands, and with walls that are assumed to scatter every electron diffusely. Grain boundaries, liners, surface states and confinement are left out, so the narrowest widths only show that model's limit. It's solved in the relaxation-time approximation, in which each state takes the transport time of the nearest patch of the Fermi surface in the bulk's full Boltzmann solution for scattering by phonons. A mean is over 192 evenly spread orientations, as for long grains in series.", "lab_check": "This model passed its lab check on elemental metals' films. With diffuse faces the main method differed from 16 measured rises in resistivity of thin single-crystal films, of 6 elemental metals and nearly all from one laboratory, by 39% on average (12 too low), where our limit for passing is 50%, and gave about half of the one magnet's. It differed from 12 less certain values by a factor of 1.5 on average. An earlier study of this model missed a stricter limit on more films. Lines are unchecked. No compound has a firm check.", "conventional_cell_by_method": {"r²SCAN": {"a_A": 3.5421}, "PBEsol": {"a_A": 3.5122}, "RPBE": {"a_A": 3.6222}}, "primitive_cell_in_r²SCAN": {"vectors_A": [[3.5421, 0.0, 0.0], [0.0, 3.5421, 0.0], [0.0, 0.0, 3.5421]], "fractional_sites": [["Li", 0.0, 0.0, 0.0], ["Pb", 0.5, 0.5, 0.5]]}, "doubts": ["Some of these results are doubtful; see the notes after them."], "largest_difference_from_a_fuller_solution_on_the_Cartesian_axes_at_5_to_20_nm_percent": {"PBEsol": 2.8, "RPBE": 3.1}, "widths_nm": [2, 3, 4, 5, 7, 10, 15, 20, 30, 50], "mean_resistivity_uohm_cm": {"PBEsol": {"bulk": 12.7, "film": [36.3, 28.4, 24.4, 22.0, 19.2, 17.0, 15.4, 14.7, 13.9, 13.4], "line": [59.3, 43.4, 35.4, 30.6, 25.2, 21.2, 18.1, 16.6, 15.2, 14.1]}, "RPBE": {"bulk": 15.3, "film": [40.9, 32.3, 27.9, 25.2, 22.2, 19.9, 18.2, 17.4, 16.6, 16.1], "line": [65.3, 48.1, 39.5, 34.4, 28.6, 24.2, 21.0, 19.4, 18.0, 16.8]}}, "least_and_most_of_the_orientations_tried_in_PBEsol_uohm_cm": {"film": {"5 nm": [16.5, 28.3], "10 nm": [14.6, 19.9], "20 nm": [13.6, 15.9]}, "line": {"5 nm": [20.5, 35.5], "10 nm": [16.4, 23.3], "20 nm": [14.5, 17.6]}}, "by_top_face_in_PBEsol_uohm_cm": {"(001), with the current along [100]": {"film": {"5 nm": 16.8, "10 nm": 14.7, "20 nm": 13.6}, "line": {"5 nm": 20.7, "10 nm": 16.6, "20 nm": 14.6}}, "(001), with the current at right angles to [100]": {"film": {"5 nm": 16.8, "10 nm": 14.7, "20 nm": 13.6}, "line": {"5 nm": 20.7, "10 nm": 16.6, "20 nm": 14.6}}, "(110), with the current along [001]": {"film": {"5 nm": 16.5, "10 nm": 14.6, "20 nm": 13.6}, "line": {"5 nm": 20.5, "10 nm": 16.4, "20 nm": 14.5}}, "(110), with the current at right angles to [001]": {"film": {"5 nm": 28.3, "10 nm": 19.9, "20 nm": 15.9}, "line": {"5 nm": 32.6, "10 nm": 21.9, "20 nm": 16.9}}, "(111), with the current along [10-1]": {"film": {"5 nm": 25.7, "10 nm": 18.6, "20 nm": 15.3}, "line": {"5 nm": 33.1, "10 nm": 22.3, "20 nm": 17.1}}, "(111), with the current at right angles to [10-1]": {"film": {"5 nm": 25.7, "10 nm": 18.6, "20 nm": 15.3}, "line": {"5 nm": 31.7, "10 nm": 21.7, "20 nm": 16.9}}}, "no_result": {"r²SCAN": "Its harmonic phonons have imaginary modes, of up to 5.8i meV, beside which the resistivity has no converged value. With any such modes left out, the bulk's mean came to 23.7 µΩ cm at 295 K, which may be far off.", "r²SCAN with spin–orbit coupling": "Its harmonic phonons have imaginary modes, of up to 7.2i meV, beside which the resistivity has no converged value. With any such modes left out, the bulk's mean came to 34.4 µΩ cm at 295 K, which may be far off."}, "mean_resistivity_of_a_10_nm_line": {"range_across_methods_as_percent_of_their_mean": 14.0, "over_copper's_in_the_same_functional": {"PBEsol": 2.64, "RPBE": 2.79}}, "mean_resistivity_of_a_5_nm_line": {"range_across_methods_as_percent_of_their_mean": 12.0, "over_copper's_in_the_same_functional": {"PBEsol": 2.13, "RPBE": 2.23}}, "notes_on_the_results": {"doubts": ["In r²SCAN, PBEsol, RPBE and r²SCAN with spin–orbit coupling the program warned that its phonons hadn't converged with their meshes.", "Its lattice has imaginary harmonic phonons at 295 K in r²SCAN and r²SCAN with spin–orbit coupling, of up to 7.2i meV. Whether the real crystal keeps this structure wasn't calculated."]}, "run_times": ["r²SCAN relaxation of the crystal, with a search for lower electronic states, in the DFT code (2 atoms): 22 s on 32 vCPUs (Intel Xeon).", "PBEsol relaxation of the crystal, with a search for lower electronic states, in the DFT code (2 atoms): 11 s on 32 vCPUs (Intel Xeon).", "RPBE relaxation of the crystal, with a search for lower electronic states, in the DFT code (2 atoms): 10 s on 32 vCPUs (AMD EPYC).", "r²SCAN phonons and phonon-limited resistivity, in the DFT code (2 atoms): 25 s on one H100.", "PBEsol phonons and phonon-limited resistivity, in the DFT code (2 atoms): 46 s on one H100.", "RPBE phonons and phonon-limited resistivity, in the DFT code (2 atoms): 72 s on one H100.", "r²SCAN with spin–orbit coupling phonons and phonon-limited resistivity, in the DFT code (2 atoms): 37 s on one H100."]}